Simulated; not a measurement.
{"formula": "LaSnS", "space_group": "P4/nmm", "property": "Mössbauer parameters", "of": {"nucleus": "119Sn"}, "method": {"name": "r²SCAN+rVV10", "program": "dft", "known_error": "In our tests its isomer shifts missed 27 measured ones by 0.12 mm/s on average, and its splittings were typically a quarter off, and too large for tin(II)."}, "notes": ["The parameters are for atoms at rest. Velocities are for the γ ray of 23.87 keV. The splitting has the sign of eQVzz, for the excited level's tabulated quadrupole moment Q of −132 mb (Stone, IAEA, INDC(NDS)-0833, 2021).", "The isomer shift is against CaSnO₃ or SnO₂, from the density at the nucleus by a straight line that is fitted to the measured shifts of 27 sites. How well it ranks similar crystals hasn't been tested.", "Spin–orbit coupling is left out, which can move the gradients at and beside Sn. In our tests it moved some heavy elements' by next to nothing, and Bi's in Bi₂Se₃ by over half."], "values": {"sites": {"Sn": {"isomer_shift_mm_per_s": 2.12, "quadrupole_splitting_mm_per_s": 1.68, "Vzz_1e21_V_per_m2": -20.2, "asymmetry": 0, "Vzz_axis": "along c"}}}, "structure": {"origin_choice": 2, "cell": {"a": 4.117, "c": 9.374}, "sites": [["La", "2c", 0.25, 0.25, 0.313], ["Sn", "2a", 0.75, 0.25, 0], ["S", "2c", 0.25, 0.25, 0.6254]], "relaxed_in": "r²SCAN+rVV10", "starting_structure": "a calculated one from the Alexandria database"}, "ground_state": {"method": "r²SCAN+rVV10", "program": "dft", "energy_above_hull_meV_per_atom": 18, "magnetic_order": "none"}, "notes_on_the_results": {"notes": ["At Sn, a coarser mesh of k-points changes the quadrupole splitting by 0.14 mm/s.", "By Löwdin's projections, Sn's valence shell holds 1.41 s and 2.73 p electrons, of which the p orbital along the axis of Vzz holds 1.12 electrons, and the two across it 0.81 each on average. These counts move charge from anions to cations, so they compare only between sites with like neighbours, and to about 0.03 electron. In our tests such counts followed large changes of a gradient, but not always those of about 10%. In a few test crystals an s electron was worth about +3.6 mm/s of shift, and a p electron −0.4."]}, "run_times": {"this_property": ["r²SCAN+rVV10 single point with electric field gradients (6 atoms, 2,352 k-points): 10 s on 16 vCPUs (AMD EPYC).", "r²SCAN+rVV10 single point with electric field gradients (6 atoms, 1,152 k-points): 25 s on 4 vCPUs (AMD EPYC).", "r²SCAN+rVV10 single point (6 atoms, 576 k-points): 26 s on 4 vCPUs (Intel Xeon).", "Together these used 6.1 vCPU-minutes."]}}